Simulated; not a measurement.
{"formula": "EuPtGe3", "space_group": "I4mm", "property": "plasma frequency and Fermi velocity", "method": {"name": "r²SCAN", "program": "The DFT code and BoltzTraP2 26.3.1", "known_error": "In our tests on 28 metals, its plasma frequencies missed the measured ones by 13% in the median and were mostly too high, most of all in the magnets Fe and FeSn, at 1.7 and 2.6 times the measured."}, "notes": ["BoltzTraP2 interpolated the bands from 1672 irreducible k-points. The sums over the Fermi surface are at 300 K, without spin–orbit coupling. The plasma frequency is Drude's, unscreened. All electrons are taken to have one mean free path λ, which isn't calculated. Correlations that make electrons heavier are left out.", "These are the figures of the magnetic order that is given, and can change much with that order.", "The remaining notes are on the crystal's structure and ground state.", "r²SCAN puts Eu's filled 4f levels too high, which narrows the gap of a compound of divalent Eu or closes it, and its volume can be 5% too small.", "r²SCAN can choose the wrong magnetic order in a metal."], "structure": {"cell": {"a": 4.479, "c": 10.023}, "sites": [["Eu", "2a", 0, 0, 0], ["Pt", "2a", 0, 0, 0.3499], ["Ge", "2a", 0, 0, 0.594], ["Ge", "4b", 0, 0.5, 0.2408]], "relaxed_in": "r²SCAN", "starting_structure": "a measured one from the Crystallography Open Database"}, "values": {"plasma_frequency_eV": 3.81, "rms_fermi_velocity_1e5_m_per_s": 5.62, "resistivity_times_mean_free_path_1e-16_ohm_m2": 20.5, "lowest_plasma_frequency_eV": 2.76, "highest_plasma_frequency_eV": 4.24, "resistivity_times_mean_free_path_along_best_axis_1e-16_ohm_m2": 17.3, "resistivity_times_mean_free_path_along_worst_axis_1e-16_ohm_m2": 33.0}, "ground_state": {"method": "r²SCAN", "program": "dft", "energy_above_hull_meV_per_atom": 0, "magnetic_order": "antiferromagnetic"}, "notes_on_the_results": {"notes": ["The plasma frequency is 4.24 eV in the ab plane and 2.76 along c, with a root mean square of 3.81. On their own k-mesh, these sums have 0.35 states per eV and atom at the Fermi level.", "The resistivity times λ is 17.3 × 10⁻¹⁶ Ω m² in the ab plane and 33.0 along c, with a harmonic mean of 20.5."]}, "run_times": {"this_property": ["r²SCAN single point with band energies, 11 runs (10 atoms, 432 k-points, spin-polarised): from 31 s (bands at 115 k-points) to 1.8 min (bands at 660 k-points) on 16 vCPUs (AMD EPYC), summing to 12 min.", "BoltzTraP2, band interpolation and Boltzmann transport, 5 runs (10 atoms, 20 bands): from 13 s (50 irreducible k-points) to 39 s (1,672 irreducible k-points) on 4 vCPUs, summing to 1.8 min.", "Together these used 3.2 vCPU-hours."]}}